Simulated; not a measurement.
{"formula": "BaMn2P2", "space_group": "I4/mmm", "property": "relaxed structure and ground state", "method": {"name": "r²SCANh", "program": "dft", "in_general": "The crystal is relaxed with density functional theory in a plane-wave PAW code, using r²SCANh, a hybrid of r²SCAN with a tenth of exact exchange, with spin. DFT starts from a learned potential's guess (PET-MAD or PET-OMat) where that lies near the starting structure, and from the starting structure too where the guess goes far. A few collinear magnetic orders are tried wherever a moment survives, and the relaxation keeps the starting symmetry unless such an order lowers it. All this is at 0 K, for perfectly ordered crystals, without zero-point energy, spin–orbit coupling, a Hubbard U or long-range dispersion forces. Here r²SCAN relaxes each crystal first and searches its magnetic orders. r²SCANh then relaxes it again on a coarser k-mesh, and its energy is corrected to the usual mesh by the change that r²SCAN shows between the two. That leaves an error of about 2 meV per atom in an insulator, and up to 20 in a metal. Where both functionals give a crystal no moments and a gap of over 0.15 eV, and r²SCAN shows that the coarser mesh displaces its structure, that is corrected in the same way."}, "structure": {"cell": {"a": 4.082, "c": 13.163}, "sites": [["Ba", "2a", 0, 0, 0], ["Mn", "4d", 0, 0.5, 0.25], ["P", "4e", 0, 0, 0.3563]], "relaxed_in": "r²SCANh", "starting_structure": "a measured one from the Crystallography Open Database", "before_relaxation": {"space_group": "I4/mmm", "cell": {"a": 4.037, "c": 13.061}, "sites": [["Ba", "2a", 0, 0, 0], ["Mn", "4d", 0, 0.5, 0.25], ["P", "4e", 0, 0, 0.357]]}}, "values": {"volume_Å3_per_atom": 21.94, "density_g_per_cm3": 4.68, "formation_energy_eV_per_atom": -1.083, "band_gap_eV": 1.12, "least_direct_gap_eV": 1.33, "magnetic_order": "antiferromagnetic", "net_spin_moment_μB_per_formula_unit": 0.0, "largest_atomic_spin_moment_μB": 4.0}, "measured": ["The calculation began from the structure of COD 7221162 (Zeitschrift fuer Naturforschung, Teil B. Anorganische Chemie, Organische Chemie (33,1978-41,1986) 35 141 1980)."], "notes_on_the_results": {"notes": ["Relaxed BaMn₂P₂: space group I4/mmm, 5 atoms in the primitive cell, 21.94 Å³ per atom, 4.68 g/cm³", "Neighbours: Ba has 8 P at 3.45 Å [BaP₈ cube]. Mn has 4 P at 2.47 Å and 4 Mn at 2.89 Å [MnP₄ tetrahedron]. P has 4 Mn at 2.47 Å and 4 Ba at 3.45 Å. The shortest Ba–Mn distance is 3.87 Å.", "Formation energy: −1.083 eV per atom, from bcc Ba (space group Im-3m), antiferromagnetic δ-Mn (space group Im-3m, not its usual form) and black P (space group Cmce; measured enthalpies usually start from red P or else from white P, which lies higher).", "Magnetism: antiferromagnetic, with no net moment. Spins are opposed in all of the Mn–Mn pairs at 2.89 Å and in none at 4.08 Å. The spins form alternating (101) layers, 1.9 Å apart. The moments within atomic spheres, whose radii are about 0.4 of each atom's shortest bond and so grow with it, are Mn ±4.00 μB. r²SCAN searched the magnetic orders from 23 collinear starts, and its best with opposed spins was then relaxed in r²SCANh, as were parallel spins. In r²SCANh it lies 452 meV per Mn below them, give or take 50 on these k-meshes. So that difference isn't given as the energy between orders. In r²SCAN itself, the best order with opposed spins lies 507 meV per Mn below parallel spins. The parallel state has little or no gap there.", "r²SCAN had relaxed the crystal to 21.30 Å³ per atom.", "Band gap (r²SCANh): 1.12 eV, indirect, from a point near k = (0.04, 0.04, 0) to a point near k = (0, 0, 0.67). The least direct gap is 1.33 eV, at a point near k = (0, 0, 0.67). On this structure r²SCAN's gap is 0.55 eV, and its least direct gap is 0.71 eV. Here k is in the reciprocal axes of the conventional cell."]}, "run_times": {"this_calculation": ["The learned potential PET-OMat, first guess at the structure, which DFT may not use (5 atoms): 7 s on 4 vCPUs (AMD EPYC).", "r²SCAN single point, 30 runs: from 3 s (5 atoms, 400 k-points, light settings) to 11 s (5 atoms, 800 k-points, spin-polarised) on 4 vCPUs (AMD EPYC), summing to 3.1 min.", "r²SCAN single point, 7 runs (spin-polarised): from 5 s (20 atoms, 98 k-points, light settings) to 15 s (20 atoms, 128 k-points, light settings) on 16 vCPUs, summing to 58 s.", "r²SCAN relaxation, 4 runs (5 atoms, spin-polarised): from 8 s (200 k-points, 2 steps) to 15 s (400 k-points, 6 steps) on 4 vCPUs (AMD EPYC), summing to 48 s.", "r²SCAN relaxation, 8 runs (spin-polarised): from 4 s (10 atoms, 96 k-points, 2 steps) to 17 s (20 atoms, 72 k-points, 7 steps) on 16 vCPUs (AMD EPYC), summing to 82 s.", "r²SCANh single point, 2 runs (5 atoms, spin-polarised): 10 s (75 k-points) and 29 s (147 k-points) on 16 vCPUs (AMD EPYC).", "r²SCANh single point, 3 runs (5 atoms, 147 k-points, spin-polarised): 85 s to 5.5 min each on 16 vCPUs, summing to 9.0 min.", "r²SCANh relaxation (5 atoms, 147 k-points, spin-polarised, 5 steps): 54 s on 16 vCPUs (AMD EPYC).", "r²SCANh relaxation (5 atoms, 147 k-points, spin-polarised, 7 steps): 27 min on 16 vCPUs (AMD EPYC).", "r²SCAN single point with band energies, 2 runs (5 atoms, 400 k-points, spin-polarised): 11 s (bands at 18 k-points) and 17 s (bands at 128 k-points) on 4 vCPUs (AMD EPYC).", "r²SCANh single point with band energies (5 atoms, 75 k-points, bands at 3 k-points, spin-polarised): 16 s on 16 vCPUs (AMD EPYC).", "Together these used 11 vCPU-hours."]}}